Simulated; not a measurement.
{"formula": "FrBi5S8", "space_group": "C2/m", "property": "electric field gradients and quadrupole couplings", "method": {"name": "r²SCAN+rVV10", "program": "dft", "known_error": "In our tests on 74 crystals, 83 quadrupole couplings of various elements lay typically 10% from the measured ones, and within 25% four times in five, though small ones can be far off."}, "notes": ["The gradients are for atoms at rest. Vzz is the tensor's principal value of largest size. A coupling is the size of eQVzz/h, for the isotope's tabulated quadrupole moment Q (Stone, IAEA, INDC(NDS)-0833, 2021, and for Bi arXiv:2503.19488). A site's number counts its element's sites in the structure's order. The gradients are calculated with harder PAW data than usual, which can change the gradients at elements other than Bi by about a tenth.", "Spin–orbit coupling is left out, which can move the gradients at and beside Bi. In our tests it moved some heavy elements' by next to nothing, and Bi's in Bi₂Se₃ by over half.", "The remaining notes are on the crystal's structure and ground state.", "Nearly all the compounds of Fr from which the hull is built are copies of like elements' compounds, so a missing competing phase is likelier than usual.", "Without spin–orbit coupling, the gap in r²SCAN+rVV10 of a compound of Pb, Bi or Po can be far wider than the real one, as it is in PbTe and Bi₂Te₃.", "With spin–orbit coupling a gap in r²SCAN+rVV10 is usually too narrow, so it needn't be nearer the real one than the gap without."], "caution": "Some of these results are doubtful; see the notes after them.", "values": {"sites": {"Fr": {"Vzz_1e21_V_per_m2": 18.7, "asymmetry": 0.65}, "Bi1": {"Vzz_1e21_V_per_m2": 5.26, "asymmetry": 0.8, "Vzz_axis": "at 59° to its shortest bond (to S)", "isotope": "209Bi", "quadrupole_coupling_size_MHz": 53.6, "highest_NQR_line_MHz": 8.46}, "Bi2": {"Vzz_1e21_V_per_m2": 4.38, "asymmetry": 0.68, "Vzz_axis": "along c", "isotope": "209Bi", "quadrupole_coupling_size_MHz": 44.7, "highest_NQR_line_MHz": 7.17}, "Bi3": {"Vzz_1e21_V_per_m2": 5.19, "asymmetry": 0.03, "Vzz_axis": "along a", "isotope": "209Bi", "quadrupole_coupling_size_MHz": 52.9, "highest_NQR_line_MHz": 8.82}, "S1": {"Vzz_1e21_V_per_m2": 4.12, "asymmetry": 0.07, "isotope": "33S", "quadrupole_coupling_size_MHz": 6.91, "highest_NQR_line_MHz": 3.46}, "S2": {"Vzz_1e21_V_per_m2": 2.31, "asymmetry": 0.98, "isotope": "33S", "quadrupole_coupling_size_MHz": 3.87, "highest_NQR_line_MHz": 2.22}, "S3": {"Vzz_1e21_V_per_m2": -2.3, "asymmetry": 0.81, "isotope": "33S", "quadrupole_coupling_size_MHz": 3.85, "highest_NQR_line_MHz": 2.13}, "S4": {"Vzz_1e21_V_per_m2": 2.89, "asymmetry": 0.75, "isotope": "33S", "quadrupole_coupling_size_MHz": 4.85, "highest_NQR_line_MHz": 2.64}}}, "structure": {"cell": {"a": 20.58, "b": 4.047, "c": 9.946, "beta": 103.24}, "sites": [["Fr", "2a", 0, 0, 0], ["Bi", "2d", 0, 0.5, 0.5], ["Bi", "4i", 0.1566, 0, 0.4564], ["Bi", "4i", 0.2025, 0, 0.8431], ["S", "4i", 0.075, 0, 0.657], ["S", "4i", 0.2692, 0, 0.3472], ["S", "4i", 0.3334, 0, 0.0018], ["S", "4i", 0.4161, 0, 0.6905]], "relaxed_in": "r²SCAN+rVV10", "starting_structure": "a guess, made by putting other elements into another crystal's structure, with its cell estimated from like compounds, by learned potentials and a fit to DFT's volumes"}, "ground_state": {"method": "r²SCAN+rVV10", "program": "dft", "energy_above_hull_meV_per_atom": 22, "magnetic_order": "none"}, "notes_on_the_results": {"notes": ["By Löwdin's projections, Bi1's p orbital along the axis of Vzz holds 0.70 electrons, and the two across it 0.73 each on average; Bi2's p orbital along the axis of Vzz holds 0.71 electrons, and the two across it 0.72 each on average; Bi3's p orbital along the axis of Vzz holds 0.71 electrons, and the two across it 0.72 each on average. These counts move charge from anions to cations, so they compare only between sites with like neighbours, and to about 0.03 electron. In our tests an imbalance of under 0.2 electron followed the gradient poorly.", "Where the asymmetry is near 1, Vzz's sign and axis say little."]}, "run_times": {"this_property": ["r²SCAN+rVV10 single point with electric field gradients (14 atoms, 108 k-points, 800 eV cutoff): 16 s on 16 vCPUs (AMD EPYC).", "r²SCAN+rVV10 single point (14 atoms, 108 k-points): 19 s on 16 vCPUs (Intel Xeon).", "Together these used 9.3 vCPU-minutes."]}}